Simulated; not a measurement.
{"formula": "Li4SrP2", "space_group": "R-3m", "property": "point defect", "of": {"defect": "P vacancy"}, "method": {"name": "HSE06 supercell at one k-point, with the atoms held where r²SCAN left them after a search in PBEsol, and corrected for its size", "program": "VASP 6.6.1, with our DFT code for the band gap and the permittivities, and pydefect 0.10.1 for the correction", "known_error": "Seven anion vacancies' levels were 0.5 eV from measured ones on average."}, "notes": ["Charges from +3 to +1 were calculated, in a supercell of 49 atoms whose images lie 10.2 Å apart. There, at one mean-value k-point, away from Γ, VASP relaxed six defect structures with PBEsol, and then, with r²SCAN, the best at each charge that the defect held. A relaxation stops, often at its first step in the second functional, once it is predicted to gain under 4 meV more in the first or 8 meV in the second, and that gain is counted. One that runs out of steps may have up to 50 meV left. The size correction (after Kumagai and Oba) uses a static permittivity of 13.2 to 17.6 by axis.", "A shallow level's depth isn't the hybrid's own, since the model takes its mass and permittivity from the study in r²SCAN.", "The remaining notes are on the crystal's structure and ground state.", "The gap in r²SCAN is typically 20 to 30% too narrow, by our tests."], "caution": "Some of these results are doubtful; see the notes after them.", "structure": {"cell": {"a": 4.284, "c": 23.526}, "sites": [["Li", "6c", 0, 0, 0.1377], ["Li", "6c", 0, 0, 0.4298], ["Sr", "3a", 0, 0, 0], ["P", "6c", 0, 0, 0.2458]], "relaxed_in": "r²SCAN", "starting_structure": "a calculated one from the Materials Project"}, "values": {"host_band_gap_eV": 1.65, "stable_charges": [2, 1, 0], "further_charges_may_be_stable": true, "transition_levels": [{"charges": "+2/+1", "above_valence_band_eV": 0.44, "below_conduction_band_eV": 1.21}, {"charges": "+1/0", "above_valence_band_eV": 1.62, "below_conduction_band_eV": 0.03, "kind": "shallow donor"}]}, "ground_state": {"method": "r²SCAN", "program": "our DFT code", "energy_above_hull_meV_per_atom": 0, "magnetic_order": "none"}, "notes_on_the_results": {"notes": ["VASP then ran HSE06 on three of the defect's structures and on the perfect cell, with the atoms held. Those are the states that were stable in r²SCAN or might become so, and the hybrid hasn't tested any other charge. The valence-band top is the perfect cell's highest level, moved by r²SCAN's step from its k-point to the true top, and the gap of 1.7 eV is HSE06's by our DFT code.", "As the Fermi level rises through the gap, the defect's charge goes from +2 to +1, then 0. (+2/+1) lies 0.44 eV above the valence-band top and 1.21 eV below the conduction-band bottom. (+1/0) is shallow: no supercell had that charge, and a hydrogen-like model with a calculated band mass of 0.45 free-electron masses binds it by roughly 0.029 eV. No negative state was found to be stable in the gap.", "Counting from the valence-band top, the study from r²SCAN's energies, in the same gap, has (+2/+1) at 0.53 eV; (+1/0) shallow, about 0.029 eV from the conduction-band bottom by a hydrogen-like model.", "At a charge of +2, with one unpaired electron, its 7 nearest Li (at first 2.48 to 2.74 Å away) move by 0.1 to 0.3 Å outwards. At a charge of +1, its 7 nearest Li (at first 2.48 to 2.74 Å away) move by up to 0.2 Å outwards and 0.1 Å inwards.", "No run was made at a charge of 0, so a deeper state there isn't ruled out. No run was made at a negative charge, since the search stops where PBEsol shows no level of the defect's own for more electrons, so such a state isn't ruled out. No search was made for a distortion that traps its electron on the host's atoms, and one so light is taken to stay free."]}, "run_times": {"this_property": ["Our DFT code, r²SCAN single point (7 atoms, 81 k-points): 5 s on 4 vCPUs (AMD EPYC).", "Our DFT code, HSE06 single point with band energies (7 atoms, 196 k-points, bands at 1 k-point): 28 s on 16 vCPUs (Intel Xeon).", "Our DFT code, r²SCAN single point with band energies (7 atoms, 196 k-points, bands at 4 k-points): 3 s on 4 vCPUs (AMD EPYC).", "Our DFT code, r²SCAN DFPT Γ-point phonons, permittivity and Born charges with their ground state (7 atoms, 196 k-points, further k-points of its own for the field's response): 18 s on 16 vCPUs (AMD EPYC).", "pydefect, finite-size charge corrections, 12 runs: 2 to 3 s each on 4 vCPUs, summing to 31 s.", "Its runs, timed or not, include those on the perfect crystal, and the semilocal search for the defect's structures."]}}